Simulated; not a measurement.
{"formula": "Cs2TiF6", "space_group": "P-3m1", "property": "orbital make-up of the electronic states", "method": {"name": "r²SCAN, with Löwdin's projections of the states", "program": "our DFT code", "known_error": "In our tests on 61 crystals, our DFT code and VASP agreed within 0.05 eV on a centre and 1 point on a share nine times in ten, but another choice of orbitals often changes a share by 10 to 60% of itself, and typically moves a centre by 0.1 eV, or by 0.3 for an early metal's d and 0.7 for a metal's p."}, "notes": ["Our DFT code projects the states on free atoms' orbitals, made orthogonal by Löwdin's method, and our own script averages over energy, so counts and shares are approximate.", "A shell's centre is the mean energy of the middle 80% of its filled states, over all its element's atoms, and its marks are the means around their 10% and 90% points. Its count includes its share of the bonds, so a formally empty shell has one too.", "What a shell has below the lowest energy that is counted, as in the 2s bands of N, O and F, is left out, so its count can be short.", "Energies are from the valence-band top, and states are counted down to −12 eV, or −17 for Cs 5p. A shell may have gaps between its marks, so its centre is a mean and needn't be a level. Weight in a distant band can pull a mark far out, and the centre too.", "The shares of the highest filled and the lowest empty state are means over any states that are degenerate with them. Those within 0.3 eV can differ, since a flatter band nearby can outweigh that state.", "The rest of the states lies in shells that aren't named, such as most elements' outer s, or in no orbital, as between the atoms. Most metals' empty p shells aren't projected on, so their neighbours' counts and shares take in part of that weight.", "The empty d shell of Cs isn't projected on, so the other atoms' shares take in part of that weight.", "These states are calculated without spin–orbit coupling, which would split Cs 5p.", "The remaining notes are on the crystal's structure and ground state.", "The gap of a halide in r²SCAN is typically 25 to 35% too narrow, by our tests."], "caution": "The crystal's structure or ground state is in some doubt; see the notes after the results.", "structure": {"cell": {"a": 6.206, "c": 4.979}, "sites": [["Cs", "2d", "1/3", "2/3", 0.3003], ["Ti", "1a", 0, 0, 0], ["F", "6i", 0.1447, 0.8553, 0.7885]], "relaxed_in": "r²SCAN", "starting_structure": "a measured one from the Crystallography Open Database"}, "values": {"filled_shells": {"Cs 5p": {"electrons_per_atom": 5.9, "centre_eV": -3.89, "lower_mark_eV": -4.3, "upper_mark_eV": -2.3}, "Ti 3d": {"electrons_per_atom": 1.7, "centre_eV": -2.18, "lower_mark_eV": -3.0, "upper_mark_eV": -1.7}, "F 2p": {"electrons_per_atom": 5.6, "centre_eV": -1.05, "lower_mark_eV": -2.5, "upper_mark_eV": -0.1}}, "shares_within_0.3_eV_of_the_valence_band_top_percent": {"F 2p": 98, "the rest": 2}, "shares_within_0.3_eV_of_the_conduction_band_bottom_percent": {"Ti 3d": 81, "F 2p": 16, "the rest": 3}, "shares_of_the_highest_filled_state_percent": {"F 2p": 98, "the rest": 2}, "shares_of_the_lowest_empty_state_percent": {"Ti 3d": 81, "F 2p": 14, "the rest": 5}}, "ground_state": {"method": "r²SCAN", "program": "our DFT code", "energy_above_hull_meV_per_atom": 0, "magnetic_order": "none"}, "notes_on_the_results": {"notes": ["The highest energy at which Cs 5p holds most of the states is −3.50 eV, and the next band begins 0.90 eV above that.", "The remaining notes are on the crystal's structure and ground state.", "Learned potentials relaxed some other structures of this formula and put them higher, and DFT didn't calculate them, so one may still be lower."]}, "run_times": {"this_property": ["Our DFT code, r²SCAN single point with density of states (9 atoms, 5×5×5 k-mesh, 11×11×11 k-mesh for the density of states): 8 s on 16 vCPUs (AMD EPYC)."]}}